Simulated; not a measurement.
{"formula": "C28H30MnN6O8S2", "space_group": "P-1", "property": "magnetic ordering temperature, exchange couplings and magnons", "method": {"name": "r²SCAN+rVV10 fit to collinear orders' energies, with a classical Monte Carlo", "program": "The DFT code and UppASD 6.0.2", "known_error": "On insulators in our tests, it came within a quarter of the measured ordering temperature for 8 of 17, and was mostly too high."}, "notes": ["These values belong to the calculated collinear order, which may well not be the real one, and another order would have others.", "The couplings are from the energies of collinear orders, with the relaxed crystal held. 12 runs were made, in cells of up to 150 atoms. The k-meshes have 16 to 18 points.", "The remaining notes are on the crystal's structure and ground state.", "Without a U, the gap in r²SCAN+rVV10 of a compound with moments on an open d shell can be several times too narrow.", "r²SCAN+rVV10 can choose the wrong magnetic order, or give one to a crystal that really has none."], "caution": "Some of these results are doubtful; see the notes after them.", "values": {"curie_temperature_K": null}, "structure": {"cell": {"a": 6.948, "b": 7.762, "c": 14.695, "alpha": 102.64, "beta": 100.03, "gamma": 92.6}, "sites": [["N", "2i", 0.0603, 0.0985, 0.8726], ["N", "2i", 0.0772, 0.6516, 0.4151], ["N", "2i", 0.1165, 0.2524, 0.0932], ["H", "2i", 0.0407, 0.358, 0.9394], ["H", "2i", 0.0689, 0.4785, 0.7983], ["H", "2i", 0.0803, 0.8475, 0.7933], ["H", "2i", 0.1122, 0.9454, 0.6471], ["H", "2i", 0.1394, 0.1755, 0.5672], ["H", "2i", 0.218, 0.3944, 0.6367], ["H", "2i", 0.2912, 0.6451, 0.9438], ["H", "2i", 0.2793, 0.9324, 0.2875], ["H", "2i", 0.3416, 0.8861, 0.0895], ["H", "2i", 0.3454, 0.1848, 0.4389], ["H", "2i", 0.3727, 0.8204, 0.8955], ["H", "2i", 0.4305, 0.7136, 0.1918], ["H", "2i", 0.4643, 0.0844, 0.2724], ["H", "2i", 0.4701, 0.0812, 0.6643], ["H", "2i", 0.5271, 0.7635, 0.9913], ["Mn", "1a", 0, 0, 0], ["C", "2i", 0.0573, 0.2714, 0.8729], ["C", "2i", 0.0733, 0.3376, 0.7942], ["C", "2i", 0.0816, 0.9866, 0.7923], ["C", "2i", 0.0939, 0.2202, 0.7107], ["C", "2i", 0.0987, 0.0419, 0.7104], ["C", "2i", 0.1061, 0.2833, 0.6219], ["C", "2i", 0.1041, 0.4729, 0.408], ["C", "2i", 0.2439, 0.7607, 0.4645], ["C", "2i", 0.2411, 0.3382, 0.1528], ["C", "2i", 0.3102, 0.4661, 0.4545], ["C", "2i", 0.3747, 0.7747, 0.9606], ["C", "2i", 0.3948, 0.6401, 0.4888], ["C", "2i", 0.4118, 0.3197, 0.4646], ["C", "2i", 0.4295, 0.9477, 0.2757], ["O", "2i", 0.0225, 0.6473, 0.6273], ["O", "2i", 0.255, 0.9214, 0.4829], ["O", "2i", 0.2914, 0.9024, 0.0249], ["O", "2i", 0.4528, 0.8369, 0.1879], ["S", "2i", 0.4114, 0.4549, 0.2364]], "relaxed_in": "r²SCAN+rVV10", "starting_structure": "a measured one from the Crystallography Open Database"}, "ground_state": {"method": "r²SCAN+rVV10", "program": "dft", "energy_above_hull_meV_per_atom": 219, "magnetic_order": "ferromagnetic", "kind_of_order_is_decided_in_this_method": false}, "notes_on_the_results": {"notes": ["The fit is too poor for any of the figures below to be given as a value. Such a misfit comes from couplings of more than two spins, from orbitals that are filled differently in different orders, or from longer couplings than could be fitted.", "They are fitted to E = −Σ J e·e over pairs of unit vectors, so a positive J favours parallel spins. There are 3 couplings, out to 14.7 Å, which take in those of longer bonds. Of the couplings, 1 is too small to tell from none, and taken as none. The fit misses the energies by 0.00 meV per spin, where those energies span 0.01 meV per spin. The spins are Mn 5.0 μB, by the orders' net moments.", "No coupling reaches 0.01 meV, so its spins are as good as free, and there are no values.", "The remaining notes are on the crystal's structure and ground state.", "The magnetic order is undecided, since the lowest states are too close to rank with confidence."]}, "run_times": {"this_property": ["r²SCAN+rVV10 single point, 12 runs (150 atoms, spin-polarised): from 38 s to 69 s (both of those: 16 k-points) on 16 vCPUs (AMD EPYC), summing to 12 min."]}}